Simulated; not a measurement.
{"formula": "Ca4Ta6O19", "space_group": "I23", "property": "Seebeck coefficient against doping and temperature", "of": {"carriers": "electrons"}, "method": {"name": "Boltzmann equation at a constant relaxation time, on r²SCAN's bands with spin–orbit coupling", "program": "The DFT code and BoltzTraP2 26.3.1", "known_error": "In our only tests with gaps over 1 eV in r²SCAN, on three oxides and TiCoSb, whose gaps reach 2.2 eV, it fell short of all 14 measured coefficients, typically by a third."}, "notes": ["BoltzTraP2 interpolated the bands from 33 k-points that symmetry leaves distinct, and misses further points near the edges by about 2 meV.", "Each mass is that of one parabolic band with as many electrons and the same conductivity or Seebeck coefficient.", "While one sign of carrier conducts, the coefficient depends on how the relaxation time changes with energy, and not on its length. The second set of values has scattering in proportion to the density of states, which in doped crystals missed measurements by more, nearly always falling short, and sometimes had the wrong sign.", "The highest power factor is sought among the dopings of 10¹⁷ to 10²¹ per cm³ that give the coefficient the carriers' own sign, and leave the Fermi level within 0.5 eV of the gap.", "Doping only moves the Fermi level in the static crystal's bands, which is crude at 10²¹ per cm³. Phonon drag and polarons are left out, and whether the crystal can be so doped or so heated isn't calculated.", "The remaining notes are on the crystal's structure and ground state.", "In a wide-gap oxide of Ti, V, Nb, Ta, Mo or W, the gap in r²SCAN is typically 0 to 15% below the measured edge of absorption, by our tests."], "values": {"net_doping_per_cm3": [1e+18, 1e+19, 1e+20, 1e+21], "seebeck_coefficient_microvolt_per_K": {"300 K": [-442, -249, -90, -23], "600 K": [-534, -337, -156, -43], "900 K": [-588, -391, -202, -58]}, "seebeck_coefficient_with_scattering_by_density_of_states_microvolt_per_K": {"300 K": [-390, -201, -58, -4], "600 K": [-480, -285, -109, -7], "900 K": [-531, -334, -148, -12]}, "conductivity_over_relaxation_time_1e18_per_ohm_m_s": {"300 K": [0.04, 0.4, 3.8, 27], "600 K": [0.038, 0.38, 3.6, 26], "900 K": [0.035, 0.35, 3.4, 25]}, "fermi_level_above_the_conduction_band_bottom_eV": {"300 K": [-0.07, 0.0, 0.11, 0.44], "600 K": [-0.19, -0.07, 0.08, 0.43], "900 K": [-0.34, -0.16, 0.05, 0.41]}, "conductivity_mass_in_electron_masses": {"300 K": [0.7, 0.7, 0.74, 1.0], "600 K": [0.74, 0.75, 0.78, 1.1], "900 K": [0.8, 0.8, 0.83, 1.1]}, "seebeck_mass_in_electron_masses": {"300 K": [0.67, 0.67, 0.69, 0.76], "600 K": [0.68, 0.69, 0.69, 0.72], "900 K": [0.69, 0.7, 0.7, 0.66]}, "highest_power_factor_over_relaxation_time_1e10_W_per_m_K2_s": {"300 K": 3.3, "600 K": 8.9, "900 K": 15}, "doping_at_that_power_factor_per_cm3": {"300 K": 5e+19, "600 K": 1e+20, "900 K": 2e+20}, "seebeck_coefficient_at_that_power_factor_microvolt_per_K": {"300 K": -130, "600 K": -140, "900 K": -149}, "gap_of_these_bands_eV": 3.31}, "structure": {"cell": {"a": 9.258}, "sites": [["Ca", "8c", 0.1408, 0.1408, 0.1408], ["Ta", "12e", 0.167, 0.5, 0], ["O", "2a", 0, 0, 0], ["O", "12d", 0.3621, 0, 0], ["O", "24f", 0.0239, 0.2866, 0.3278]], "relaxed_in": "r²SCAN", "starting_structure": "a calculated one from the Alexandria database"}, "ground_state": {"method": "r²SCAN", "program": "dft", "energy_above_hull_meV_per_atom": 117, "magnetic_order": "none"}, "notes_on_the_results": {"notes": ["The bands have a gap of 3.31 eV, against a gap of 3.30 eV without spin–orbit coupling.", "Within 0.3 eV of their bottom, the conduction bands have minima at Γ (one valley)."]}, "run_times": {"this_property": ["r²SCAN+SOC single point with band energies, 3 runs (29 atoms, 3×3×3 k-mesh): from 18 s (bands at 2 k-points) to 47 s (bands at 11 k-points) on 16 vCPUs, summing to 1.7 min.", "BoltzTraP2, band interpolation and Boltzmann transport (29 atoms, 46 bands, 33 irreducible k-points): 8 s on 4 vCPUs (Intel Xeon).", "BoltzTraP2, band interpolation and search for valleys (29 atoms, 46 bands, 33 irreducible k-points): 2 s on 4 vCPUs (Intel Xeon).", "Together these used 28 vCPU-minutes."]}}